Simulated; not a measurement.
{"material": "amorphous Al₀.₆Nd₀.₄O₁.₅ on Si", "family": "amorphous insulators on silicon, germanium and other cubic channels", "design": {"channel": "Si", "host": "Al", "guest": "Nd", "share": 0.4, "nitrogen": 0}, "what": "one periodic stack of amorphous Al₀.₆Nd₀.₄O₁.₅ and Si(001), with two interfaces", "formula": "Al29Nd19O88Si88", "method": "A stack is periodic, with two abrupt interfaces on Si(001), and has no native oxide, interlayer, hydrogen or fixed charge. The insulator has just enough extra anions to take the electrons of the faces' cut bonds. The insulator was melted and quenched between the faces by the learned potential PET-MAD, with every mass set to 25 u, under restraints that keep the channel whole, its back bonds free of anions, the anions apart and the film unpolarised. Then r²SCAN relaxed it for up to about eight steps at one k-point, with the channel's inner planes held, and lined up the two sides by the potentials at their atoms. The insulator's edges are medians over 6 cells of the glass alone, which PET-MAD quenched and r²SCAN relaxed. They are from PBE0 with 1/ε∞ of exact exchange, in one snapshot of PET-MAD's zero-point and 300 K vibrations. The channel's edges are HSE06's at r²SCAN's lattice, with the valence edge raised as spin–orbit coupling raises r²SCAN's. The code is our DFT code, but for the channel's lattice and spin–orbit shift and the glass's ε∞, which are VASP's.", "check_against_measurements": {"summary": "This method failed its check, against internal photoemission from one group on 12 channels and photoemission from seven groups on silicon. Between channels, a change in the insulator's conduction edge over the channel's valence edge was 0.68 eV off (root mean square), where 0.5 was allowed and predicting no change gives 0.70. A change of insulator was 0.69 eV off for electrons, against 0.64, and 0.87 for holes, against 0.92. Without silica, both were about twice as far off as predicting no change. Against internal photoemission, the conduction edges of insulators other than silica lay 0.5 eV too low on silicon, on average, and 0.5 eV too high on germanium. Barriers for holes were 0.7 eV too high on average, and Al₂O₃'s and HfO₂'s on silicon 0.9 to 2.3 eV too high. Nine of the alloy channels weren't compared, SiGe among them. The channel's gap, which the barrier for electrons subtracts, is unchecked, as are the density, the permittivity and the bonds.", "properties": {}}, "known_limit": "Where our DFT code holds a lanthanide's 4f shell in the core, it uses pslibrary's PAW files with an added f projector. That projector was set by agreement with VASP, so a repeat in VASP isn't wholly independent.", "caveats": ["The potential feels no long-range field, and it sets where the ions near the interface end up, and so the interface's dipole. Melting eight pairs again in r²SCAN moved their mean barriers by up to 0.7 eV, and the standard errors leave that out.", "A stack has a gap if r²SCAN gives it over 0.3 eV at its one k-point. The others are averaged in, and the mean is unsound if they are the majority.", "The learned potential treated Nd as La. DFT has Nd with its 4f shell in the core, so the edges leave out any 4f levels.", "By our own rule, a cell is partly crystallised if its cations' strongest Bragg peak is over half a perfect crystal's. Glassy ones have 0.15 to 0.4 of it, and some lie between.", "The hybrid's gaps of these glasses can miss those of real films by about 2 eV either way. Silica's is 9.9 eV against a measured 8.9 (Afanas'ev and Stesmans, 2000)."], "why_null": "On silicon, melts by this potential put the conduction edges of Al₂O₃, AlN and ZrO₂ 0.9 to 1.7 eV below those from internal photoemission, so such melts' barriers are left null where the cations are mostly Al or mostly Zr.", "against_photoemission": "This very pair wasn't compared. In the check's Al₂O₃ on Si, the insulator's conduction edge over the channel's valence edge is 1.37 eV below the median of 4 series of measurements (whose values span 0.6 eV), and the barrier for holes is 1.87 eV above the median of 6 series of measurements (whose values span 1.0 eV). This design may miss by another amount.", "this_stack": {"electron_barrier_ev": null, "hole_barrier_ev": null, "r2scan_gap_at_one_k_point_ev": 1.042}, "mean_of_all_stacks": {"electron_barrier_ev": null, "hole_barrier_ev": null, "percent_with_a_gap": 100.0}, "partly_crystallised": false, "strongest_bragg_peak_of_the_cations": 0.185, "mean_atom_of_the_channel_faces": {"bonds_to_insulator_anions": 2.0, "bonds_to_insulator_cations": 0.0, "bonds_along_the_face": 0.0, "share_with_under_four_bonds": 0.0}, "largest_force_left_ev_angstrom": 0.44, "quench_ps": 13.8, "structure_from_learned_potential": {"lattice_angstrom": [[10.88, 0.0, 0.0], [0.0, 10.88, 0.0], [0.0, 0.0, 31.894]], "sites_fractional": [["Si", 0.0223, 0.0259, 0.4287], ["Si", 0.2394, 0.2391, 0.4254], ["Si", 0.0358, 0.5179, 0.4244], ["Si", 0.2211, 0.7408, 0.4279], ["Si", 0.5153, 0.0275, 0.4344], ["Si", 0.7257, 0.2326, 0.4323], ["Si", 0.5112, 0.5358, 0.4281], ["Si", 0.7347, 0.7228, 0.4296], ["Si", 0.1369, 0.3798, 0.3811], ["Si", 0.3799, 0.1243, 0.3856], ["Si", 0.1179, 0.8793, 0.3841], ["Si", 0.3726, 0.6396, 0.3845], ["Si", 0.6197, 0.3786, 0.389], ["Si", 0.8719, 0.1309, 0.388], ["Si", 0.6262, 0.8783, 0.3907], ["Si", 0.8771, 0.6199, 0.3858], ["Si", 0.9997, 0.2521, 0.3425], ["Si", 0.252, 0.9993, 0.3422], ["Si", 0.996, 0.7499, 0.3418], ["Si", 0.2591, 0.5062, 0.3402], ["Si", 0.5012, 0.2531, 0.3428], ["Si", 0.7512, 0.0, 0.3443], ["Si", 0.5033, 0.7591, 0.3428], ["Si", 0.7494, 0.4963, 0.3431], ["Si", 0.125, 0.125, 0.2985], ["Si", 0.375, 0.375, 0.2985], ["Si", 0.125, 0.625, 0.2985], ["Si", 0.375, 0.875, 0.2985], ["Si", 0.625, 0.125, 0.2985], ["Si", 0.875, 0.375, 0.2985], ["Si", 0.625, 0.625, 0.2985], ["Si", 0.875, 0.875, 0.2985], ["Si", 0.0, 0.0, 0.2558], ["Si", 0.25, 0.25, 0.2558], ["Si", 0.0, 0.5, 0.2558], ["Si", 0.25, 0.75, 0.2558], ["Si", 0.5, 0.0, 0.2558], ["Si", 0.75, 0.25, 0.2558], ["Si", 0.5, 0.5, 0.2558], ["Si", 0.75, 0.75, 0.2558], ["Si", 0.125, 0.375, 0.2132], ["Si", 0.375, 0.125, 0.2132], ["Si", 0.125, 0.875, 0.2132], ["Si", 0.375, 0.625, 0.2132], ["Si", 0.625, 0.375, 0.2132], ["Si", 0.875, 0.125, 0.2132], ["Si", 0.625, 0.875, 0.2132], ["Si", 0.875, 0.625, 0.2132], ["Si", 0.0, 0.25, 0.1706], ["Si", 0.25, 0.0, 0.1706], ["Si", 0.0, 0.75, 0.1706], ["Si", 0.25, 0.5, 0.1706], ["Si", 0.5, 0.25, 0.1706], ["Si", 0.75, 0.0, 0.1706], ["Si", 0.5, 0.75, 0.1706], ["Si", 0.75, 0.5, 0.1706], ["Si", 0.125, 0.125, 0.1279], ["Si", 0.375, 0.375, 0.1279], ["Si", 0.125, 0.625, 0.1279], ["Si", 0.375, 0.875, 0.1279], ["Si", 0.625, 0.125, 0.1279], ["Si", 0.875, 0.375, 0.1279], ["Si", 0.625, 0.625, 0.1279], ["Si", 0.875, 0.875, 0.1279], ["Si", 0.0, 0.9994, 0.0854], ["Si", 0.2498, 0.2508, 0.0869], ["Si", 0.0016, 0.4979, 0.0852], ["Si", 0.2544, 0.7453, 0.0849], ["Si", 0.5038, 0.9971, 0.0847], ["Si", 0.7506, 0.2494, 0.0839], ["Si", 0.5023, 0.4988, 0.0861], ["Si", 0.7467, 0.753, 0.0866], ["Si", 0.1273, 0.3722, 0.0428], ["Si", 0.3817, 0.1316, 0.046], ["Si", 0.1262, 0.8694, 0.0441], ["Si", 0.3822, 0.621, 0.0419], ["Si", 0.6254, 0.3776, 0.0423], ["Si", 0.8772, 0.1239, 0.0412], ["Si", 0.6272, 0.8724, 0.0403], ["Si", 0.8707, 0.6254, 0.0466], ["Si", 0.0264, 0.2259, 0.9998], ["Si", 0.2419, 0.0173, 0.0083], ["Si", 0.9764, 0.7617, 0.0043], ["Si", 0.2732, 0.4759, 0.0015], ["Si", 0.4827, 0.2711, 0.0002], ["Si", 0.7753, 0.9777, 0.9992], ["Si", 0.5277, 0.7208, 0.9979], ["Si", 0.7392, 0.5184, 0.0018], ["O", 0.3032, 0.9687, 0.965], ["O", 0.2088, 0.5396, 0.9618], ["O", 0.6198, 0.3518, 0.8094], ["Nd", 0.5218, 0.0, 0.9244], ["O", 0.4089, 0.867, 0.5635], ["O", 0.1489, 0.8317, 0.5612], ["O", 0.6724, 0.9782, 0.7013], ["Al", 0.7752, 0.7896, 0.5239], ["O", 0.9998, 0.6422, 0.8693], ["Nd", 0.3966, 0.0059, 0.8179], ["O", 0.6147, 0.1981, 0.7399], ["Al", 0.7153, 0.2642, 0.7767], ["Al", 0.4606, 0.2029, 0.5676], ["O", 0.9144, 0.3712, 0.8662], ["O", 0.477, 0.5788, 0.5727], ["O", 0.004, 0.4258, 0.4619], ["Al", 0.7864, 0.333, 0.629], ["O", 0.4802, 0.335, 0.5336], ["O", 0.7307, 0.0212, 0.9538], ["Nd", 0.9795, 0.018, 0.8032], ["O", 0.1292, 0.6262, 0.4431], ["Al", 0.9531, 0.1697, 0.5731], ["Al", 0.8211, 0.5339, 0.5715], ["O", 0.6743, 0.9371, 0.6196], ["O", 0.0952, 0.9071, 0.9077], ["O", 0.4529, 0.0902, 0.6523], ["Al", 0.9757, 0.4147, 0.7613], ["O", 0.8325, 0.9705, 0.8579], ["Al", 0.5952, 0.0371, 0.7456], ["Nd", 0.2832, 0.9838, 0.6179], ["O", 0.4812, 0.3098, 0.6094], ["O", 0.9738, 0.9721, 0.7228], ["O", 0.4402, 0.4791, 0.762], ["O", 0.2899, 0.2759, 0.4723], ["O", 0.0034, 0.6377, 0.685], ["O", 0.568, 0.0846, 0.5572], ["Al", 0.0557, 0.3173, 0.845], ["Nd", 0.8936, 0.821, 0.9021], ["Al", 0.1433, 0.2992, 0.6832], ["Nd", 0.3085, 0.6934, 0.5307], ["Al", 0.65, 0.7919, 0.8305], ["O", 0.3631, 0.2415, 0.7987], ["O", 0.1605, 0.4101, 0.8736], ["O", 0.061, 0.0508, 0.582], ["O", 0.4051, 0.7076, 0.7356], ["Al", 0.7072, 0.556, 0.6841], ["O", 0.7058, 0.428, 0.5899], ["Al", 0.2286, 0.2406, 0.7687], ["Al", 0.9886, 0.4853, 0.6644], ["O", 0.3517, 0.0556, 0.8834], ["Al", 0.0573, 0.6601, 0.8178], ["O", 0.567, 0.6591, 0.8118], ["O", 0.7502, 0.6699, 0.5599], ["O", 0.8033, 0.7609, 0.4724], ["O", 0.8099, 0.114, 0.5836], ["O", 0.5465, 0.2103, 0.96], ["Al", 0.3633, 0.3941, 0.5004], ["Nd", 0.582, 0.7189, 0.6105], ["Al", 0.7145, 0.9957, 0.5685], ["O", 0.6027, 0.0193, 0.8004], ["O", 0.8194, 0.4565, 0.9652], ["O", 0.5691, 0.5086, 0.6625], ["O", 0.2649, 0.3186, 0.7201], ["Nd", 0.0972, 0.4173, 0.5703], ["O", 0.4479, 0.9941, 0.4797], ["Nd", 0.7368, 0.2785, 0.9187], ["O", 0.9964, 0.2659, 0.952], ["Al", 0.2669, 0.5217, 0.8551], ["O", 0.236, 0.9084, 0.6955], ["O", 0.6226, 0.1288, 0.4462], ["O", 0.4115, 0.4571, 0.8494], ["Nd", 0.8768, 0.7596, 0.7418], ["O", 0.9632, 0.8519, 0.6293], ["Al", 0.1295, 0.0201, 0.7136], ["O", 0.121, 0.1418, 0.6759], ["O", 0.7128, 0.22, 0.6577], ["Nd", 0.8477, 0.0478, 0.6607], ["Nd", 0.2523, 0.5518, 0.7387], ["Al", 0.7138, 0.0643, 0.838], ["O", 0.6221, 0.6288, 0.4435], ["O", 0.0337, 0.3952, 0.7112], ["O", 0.9383, 0.2901, 0.6123], ["O", 0.9706, 0.5682, 0.7809], ["O", 0.6343, 0.618, 0.9834], ["O", 0.0164, 0.6997, 0.9599], ["Al", 0.5325, 0.6186, 0.7596], ["Nd", 0.1669, 0.1014, 0.9124], ["O", 0.4697, 0.7653, 0.9534], ["Nd", 0.5259, 0.6136, 0.8915], ["O", 0.0971, 0.3345, 0.7896], ["O", 0.0358, 0.8071, 0.7973], ["O", 0.3745, 0.371, 0.9868], ["O", 0.8792, 0.8691, 0.9879], ["Al", 0.5649, 0.9766, 0.6582], ["O", 0.6434, 0.8808, 0.5327], ["O", 0.6661, 0.4532, 0.8911], ["O", 0.7261, 0.7072, 0.8719], ["O", 0.2571, 0.4793, 0.5318], ["O", 0.0105, 0.9786, 0.4765], ["O", 0.9075, 0.4581, 0.5357], ["O", 0.137, 0.1304, 0.4385], ["O", 0.1367, 0.4172, 0.6444], ["O", 0.4329, 0.507, 0.4704], ["O", 0.8251, 0.4474, 0.6687], ["Al", 0.9204, 0.7034, 0.6418], ["O", 0.1339, 0.1171, 0.9926], ["O", 0.3181, 0.1269, 0.5641], ["O", 0.7587, 0.822, 0.7911], ["O", 0.4648, 0.8456, 0.6613], ["O", 0.5345, 0.8699, 0.8611], ["O", 0.1761, 0.0887, 0.7625], ["O", 0.3052, 0.6492, 0.8866], ["O", 0.2046, 0.5893, 0.8081], ["Al", 0.9167, 0.3444, 0.4966], ["O", 0.8036, 0.152, 0.8028], ["Nd", 0.5126, 0.2934, 0.6802], ["Al", 0.5379, 0.4307, 0.5775], ["Al", 0.3846, 0.8547, 0.7102], ["Nd", 0.7712, 0.5102, 0.8307], ["O", 0.636, 0.1326, 0.8793], ["O", 0.2654, 0.8063, 0.4715], ["Al", 0.4613, 0.372, 0.8061], ["Nd", 0.1903, 0.0339, 0.5078], ["O", 0.6802, 0.6046, 0.7362], ["O", 0.8272, 0.3737, 0.7678], ["Nd", 0.2302, 0.7639, 0.9383], ["O", 0.4478, 0.9688, 0.7422], ["O", 0.8638, 0.8958, 0.552], ["O", 0.0762, 0.1591, 0.8506], ["O", 0.9456, 0.5681, 0.6094], ["Al", 0.502, 0.9577, 0.53], ["O", 0.7656, 0.6935, 0.6595], ["Al", 0.0072, 0.8953, 0.5777], ["O", 0.0107, 0.2428, 0.5282], ["O", 0.7864, 0.2819, 0.4754], ["Nd", 0.0145, 0.4883, 0.9261]]}, "structure_after_r2scan": {"lattice_angstrom": [[10.88, 0.0, 0.0], [0.0, 10.88, 0.0], [0.0, 0.0, 31.894]], "sites_fractional": [["Si", 0.0247, 0.0334, 0.427], ["Si", 0.2417, 0.2442, 0.4245], ["Si", 0.0322, 0.5189, 0.4225], ["Si", 0.2166, 0.7444, 0.4284], ["Si", 0.5178, 0.028, 0.4296], ["Si", 0.7263, 0.2338, 0.4303], ["Si", 0.505, 0.5408, 0.4287], ["Si", 0.7291, 0.7284, 0.4261], ["Si", 0.1355, 0.3813, 0.3802], ["Si", 0.3789, 0.1282, 0.3841], ["Si", 0.1173, 0.8833, 0.3837], ["Si", 0.3689, 0.6429, 0.3847], ["Si", 0.616, 0.3814, 0.3898], ["Si", 0.8729, 0.135, 0.3866], ["Si", 0.6242, 0.8796, 0.387], ["Si", 0.8746, 0.6226, 0.3851], ["Si", 0.001, 0.2534, 0.3414], ["Si", 0.2524, 0.0003, 0.3415], ["Si", 0.9968, 0.7504, 0.3415], ["Si", 0.2589, 0.5072, 0.3399], ["Si", 0.5027, 0.2548, 0.3421], ["Si", 0.7529, 0.0018, 0.3429], ["Si", 0.5013, 0.7574, 0.3416], ["Si", 0.7478, 0.4968, 0.343], ["Si", 0.125, 0.125, 0.2985], ["Si", 0.375, 0.375, 0.2985], ["Si", 0.125, 0.625, 0.2985], ["Si", 0.375, 0.875, 0.2985], ["Si", 0.625, 0.125, 0.2985], ["Si", 0.875, 0.375, 0.2985], ["Si", 0.625, 0.625, 0.2985], ["Si", 0.875, 0.875, 0.2985], ["Si", 0.0, 0.0, 0.2558], ["Si", 0.25, 0.25, 0.2558], ["Si", 0.0, 0.5, 0.2558], ["Si", 0.25, 0.75, 0.2558], ["Si", 0.5, 0.0, 0.2558], ["Si", 0.75, 0.25, 0.2558], ["Si", 0.5, 0.5, 0.2558], ["Si", 0.75, 0.75, 0.2558], ["Si", 0.125, 0.375, 0.2132], ["Si", 0.375, 0.125, 0.2132], ["Si", 0.125, 0.875, 0.2132], ["Si", 0.375, 0.625, 0.2132], ["Si", 0.625, 0.375, 0.2132], ["Si", 0.875, 0.125, 0.2132], ["Si", 0.625, 0.875, 0.2132], ["Si", 0.875, 0.625, 0.2132], ["Si", 0.0, 0.25, 0.1706], ["Si", 0.25, 0.0, 0.1706], ["Si", 0.0, 0.75, 0.1706], ["Si", 0.25, 0.5, 0.1706], ["Si", 0.5, 0.25, 0.1706], ["Si", 0.75, 0.0, 0.1706], ["Si", 0.5, 0.75, 0.1706], ["Si", 0.75, 0.5, 0.1706], ["Si", 0.125, 0.125, 0.1279], ["Si", 0.375, 0.375, 0.1279], ["Si", 0.125, 0.625, 0.1279], ["Si", 0.375, 0.875, 0.1279], ["Si", 0.625, 0.125, 0.1279], ["Si", 0.875, 0.375, 0.1279], ["Si", 0.625, 0.625, 0.1279], ["Si", 0.875, 0.875, 0.1279], ["Si", 0.9976, 0.0004, 0.0838], ["Si", 0.2493, 0.2501, 0.0862], ["Si", 0.0013, 0.4971, 0.0849], ["Si", 0.253, 0.7462, 0.0842], ["Si", 0.5024, 0.9973, 0.0844], ["Si", 0.7509, 0.2483, 0.0824], ["Si", 0.5015, 0.4992, 0.0852], ["Si", 0.7459, 0.7514, 0.0863], ["Si", 0.1252, 0.3705, 0.0417], ["Si", 0.3777, 0.1281, 0.0443], ["Si", 0.1234, 0.8682, 0.0422], ["Si", 0.3775, 0.6195, 0.0405], ["Si", 0.6224, 0.3755, 0.0405], ["Si", 0.8723, 0.1203, 0.0367], ["Si", 0.6206, 0.8668, 0.0401], ["Si", 0.8682, 0.622, 0.0457], ["Si", 0.0274, 0.2257, 0.9969], ["Si", 0.2395, 0.0143, 0.0047], ["Si", 0.9714, 0.7584, 0.0028], ["Si", 0.2677, 0.4756, 0.9993], ["Si", 0.4745, 0.2703, 0.9987], ["Si", 0.7636, 0.9653, 0.9965], ["Si", 0.5201, 0.7191, 0.995], ["Si", 0.7342, 0.5203, 0.9996], ["O", 0.2957, 0.9651, 0.9599], ["O", 0.202, 0.5397, 0.9593], ["O", 0.5963, 0.3388, 0.8061], ["Nd", 0.5091, 0.9973, 0.92], ["O", 0.4253, 0.8688, 0.5589], ["O", 0.1734, 0.8244, 0.5721], ["O", 0.6816, 0.9557, 0.7005], ["Al", 0.7857, 0.7984, 0.521], ["O", 0.9963, 0.6444, 0.8716], ["Nd", 0.3767, 0.0421, 0.8094], ["O", 0.6243, 0.1643, 0.7365], ["Al", 0.6985, 0.2488, 0.7758], ["Al", 0.4476, 0.2152, 0.565], ["O", 0.889, 0.3729, 0.8659], ["O", 0.4598, 0.5884, 0.5773], ["O", 0.999, 0.4258, 0.4595], ["Al", 0.7833, 0.3351, 0.6252], ["O", 0.463, 0.3522, 0.5372], ["O", 0.7081, 0.9855, 0.9503], ["Nd", 0.9661, 0.0176, 0.8047], ["O", 0.124, 0.6289, 0.4406], ["Al", 0.9643, 0.1634, 0.5713], ["Al", 0.8038, 0.5393, 0.5669], ["O", 0.6608, 0.9515, 0.6197], ["O", 0.0782, 0.9048, 0.9038], ["O", 0.4531, 0.0829, 0.6556], ["Al", 0.9468, 0.4199, 0.7615], ["O", 0.8166, 0.9553, 0.8535], ["Al", 0.6146, 0.9936, 0.7519], ["Nd", 0.2972, 0.9739, 0.613], ["O", 0.461, 0.3003, 0.6119], ["O", 0.962, 0.9638, 0.7242], ["O", 0.4303, 0.4771, 0.7567], ["O", 0.295, 0.2912, 0.4694], ["O", 0.9633, 0.6553, 0.6836], ["O", 0.5637, 0.1039, 0.5533], ["Al", 0.0303, 0.3153, 0.8458], ["Nd", 0.8814, 0.8143, 0.9012], ["Al", 0.111, 0.3094, 0.6834], ["Nd", 0.3072, 0.6894, 0.533], ["Al", 0.6453, 0.7953, 0.8248], ["O", 0.337, 0.2536, 0.7955], ["O", 0.1388, 0.4129, 0.8707], ["O", 0.0772, 0.0452, 0.5777], ["O", 0.3811, 0.6995, 0.7294], ["Al", 0.6846, 0.5576, 0.6744], ["O", 0.6984, 0.4276, 0.5874], ["Al", 0.1971, 0.2463, 0.7681], ["Al", 0.9683, 0.5021, 0.6641], ["O", 0.3378, 0.0535, 0.877], ["Al", 0.0274, 0.6589, 0.8179], ["O", 0.5593, 0.6623, 0.8047], ["O", 0.7303, 0.6719, 0.5516], ["O", 0.7898, 0.7809, 0.468], ["O", 0.8323, 0.0846, 0.5824], ["O", 0.534, 0.2084, 0.9573], ["Al", 0.3551, 0.4079, 0.5016], ["Nd", 0.5792, 0.7469, 0.5975], ["Al", 0.6934, 0.0243, 0.5722], ["O", 0.5786, 0.0461, 0.8052], ["O", 0.8093, 0.4606, 0.9605], ["O", 0.5577, 0.4834, 0.6516], ["O", 0.2333, 0.3235, 0.7201], ["Nd", 0.0762, 0.4292, 0.57], ["O", 0.4537, 0.9892, 0.4752], ["Nd", 0.6997, 0.3011, 0.9187], ["O", 0.0056, 0.2711, 0.9488], ["Al", 0.2418, 0.528, 0.8526], ["O", 0.2293, 0.9221, 0.6927], ["O", 0.6251, 0.1268, 0.4429], ["O", 0.3886, 0.472, 0.843], ["Nd", 0.8607, 0.7658, 0.7409], ["O", 0.9486, 0.8642, 0.63], ["Al", 0.1138, 0.0221, 0.7131], ["O", 0.0748, 0.1519, 0.6801], ["O", 0.7104, 0.2157, 0.6509], ["Nd", 0.8431, 0.0452, 0.6612], ["Nd", 0.2383, 0.5431, 0.7385], ["Al", 0.7042, 0.0652, 0.8401], ["O", 0.6203, 0.6315, 0.4407], ["O", 0.0147, 0.4197, 0.7122], ["O", 0.9319, 0.2866, 0.6082], ["O", 0.9304, 0.5707, 0.7828], ["O", 0.6314, 0.6211, 0.9811], ["O", 0.0098, 0.6955, 0.9579], ["Al", 0.5158, 0.6214, 0.7532], ["Nd", 0.1574, 0.0927, 0.9101], ["O", 0.46, 0.7613, 0.9498], ["Nd", 0.5008, 0.6368, 0.8834], ["O", 0.064, 0.3311, 0.789], ["O", 0.996, 0.8039, 0.7961], ["O", 0.3693, 0.3715, 0.9835], ["O", 0.8743, 0.8633, 0.9846], ["Al", 0.5613, 0.9661, 0.6628], ["O", 0.6614, 0.9033, 0.5352], ["O", 0.6277, 0.4667, 0.8877], ["O", 0.7404, 0.7015, 0.8567], ["O", 0.2397, 0.489, 0.5311], ["O", 0.0092, 0.9852, 0.4745], ["O", 0.8976, 0.4638, 0.5329], ["O", 0.1438, 0.1321, 0.4386], ["O", 0.1096, 0.4272, 0.6441], ["O", 0.4263, 0.5245, 0.4723], ["O", 0.8107, 0.4507, 0.6649], ["Al", 0.8943, 0.7147, 0.6367], ["O", 0.1343, 0.1161, 0.9876], ["O", 0.3217, 0.1141, 0.5594], ["O", 0.7075, 0.8653, 0.7782], ["O", 0.4538, 0.8414, 0.6575], ["O", 0.5403, 0.8544, 0.8627], ["O", 0.1652, 0.0871, 0.7627], ["O", 0.2856, 0.657, 0.8825], ["O", 0.1742, 0.5898, 0.8047], ["Al", 0.915, 0.346, 0.4954], ["O", 0.7971, 0.1478, 0.8036], ["Nd", 0.523, 0.268, 0.6799], ["Al", 0.5237, 0.444, 0.594], ["Al", 0.3727, 0.8513, 0.7072], ["Nd", 0.745, 0.4988, 0.8294], ["O", 0.6372, 0.1346, 0.8825], ["O", 0.2548, 0.8077, 0.474], ["Al", 0.4426, 0.3791, 0.803], ["Nd", 0.1908, 0.0159, 0.505], ["O", 0.6559, 0.6129, 0.7252], ["O", 0.8005, 0.3683, 0.7649], ["Nd", 0.2136, 0.7621, 0.9364], ["O", 0.4569, 0.9434, 0.7422], ["O", 0.9125, 0.8485, 0.5459], ["O", 0.0606, 0.1578, 0.8501], ["O", 0.9299, 0.5784, 0.6059], ["Al", 0.5101, 0.9689, 0.5257], ["O", 0.7355, 0.6918, 0.6463], ["Al", 0.0224, 0.8889, 0.5802], ["O", 0.0122, 0.2515, 0.5283], ["O", 0.7877, 0.2776, 0.4739], ["Nd", 0.0069, 0.4872, 0.9261]]}, "definitions": "The barrier for holes is the channel's valence edge less the insulator's, and that for electrons is the insulator's conduction edge less the channel's. By our own rule, the glass's valence edge passes over one filled level for every 20 anions, which in oxides usually puts it 0.2 to 0.7 eV under the highest, and with nitrogen can put it further. Its conduction edge passes over up to as many empty levels that are spread over fewer than ten atoms.", "run_times": ["r²SCAN and HSE06 on the channel's crystal in our DFT code (8 atoms): 26 s on 16 vCPUs (Intel Xeon).", "melt, quench and vibrations of the glass with PET-MAD, 6 runs (110 atoms): 1,708 to 1,842 s each on 4 vCPUs (Intel Xeon).", "r²SCAN relaxation of the glass in our DFT code, 6 runs (110 atoms): 166 to 825 s each on 16 vCPUs (AMD EPYC, Intel Xeon).", "levels of the glass in our DFT code, once with HSE06 and twice with dielectric-dependent PBE0, 6 runs (110 atoms): 182 to 276 s each on 16 vCPUs (AMD EPYC).", "melt and quench of the insulator on the channel with PET-MAD, 10 runs (224 atoms): 837 to 1,751 s each on 16 vCPUs (AMD EPYC).", "r²SCAN relaxation of the stack in our DFT code, 10 runs (224 atoms): 132 to 279 s each on 16 vCPUs (AMD EPYC, Intel Xeon)."]}